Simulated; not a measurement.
{"formula": "BaPtAg", "space_group": "P-6m2", "property": "relaxed structure and formation energy", "method": {"name": "r²SCAN", "program": "our DFT code", "known_error": "On alloys and other crystals with few anions or none in our tests, it missed measured formation enthalpies by 0.05 eV per atom and volumes by 1.5% on average. Its competing phases and elements may have used any of our builds. Put on one zero, their energies agreed within 0.13 meV per atom in nine of ten, but about one magnetic run in fifty ended in another state."}, "notes": ["A learned potential took the relaxation's first steps, and DFT finished it. No distortion of lower symmetry was looked for, except any that an order of spins or orbitals brings, so the crystal may be unstable against one.", "The values with spin–orbit coupling rest on a further run, with no atom moved. All the others leave it out. In our tests on six compounds, our DFT code and VASP differed by 0.01 eV per atom on average in the coupling's effect on the formation energy.", "The hull is built from a list of measured and predicted phases of these elements, in the same method. Most of those were relaxed by a learned potential and then loosely by DFT, which in a few left the potential's cell as it was.", "In our tests the cohesive energies of 22 transition metals missed by 0.4 eV per atom on average, and a compound carries its elements' errors in proportion.", "The states at the Fermi level are averaged over about 0.1 eV.", "The formation energy is relative to bcc Ba, fcc Pt and fcc Ag.", "Our list of phases has no other structure of this formula, so none was compared."], "values": {"formation_energy_eV_per_atom": -0.513, "energy_above_hull_meV_per_atom": 92, "cohesive_energy_eV_per_atom": 4.04, "band_gap_eV": 0.0, "states_at_fermi_level_per_eV_per_atom": 0.32, "unenhanced_sommerfeld_coefficient_mJ_per_K2_per_mol_of_atoms": 0.76, "density_g_per_cm3": 8.92, "volume_Å3_per_atom": 27.31, "magnetic_order": "none", "formation_energy_with_spin_orbit_eV_per_atom": -0.473, "band_gap_with_spin_orbit_eV": 0.0, "states_at_fermi_level_with_spin_orbit_per_eV_per_atom": 0.34, "dimensions_of_bonding": 3, "is_polar": false, "nearest_neighbours_Å": {"Pt–Ag": 2.69, "Ba–Pt": 3.46}, "neighbours": {"Ba": "6 Pt at 3.46 Å and 6 Ag at 3.46 Å", "Pt": "3 Ag at 2.69 Å and 6 Ba at 3.46 Å", "Ag": "3 Pt at 2.69 Å and 6 Ba at 3.46 Å"}, "lowest_mixture_of_other_formulas": [{"formula": "BaAg5", "space_group": "P6/mmm", "share_of_atoms": 0.4, "formation_energy_eV_per_atom": -0.164, "structure_is_from": "the Materials Project"}, {"formula": "Ba2Pt3", "space_group": "Cmce", "share_of_atoms": 0.333, "formation_energy_eV_per_atom": -0.903, "structure_is_from": "OQMD"}, {"formula": "BaPt", "space_group": "P6_3/mmc", "share_of_atoms": 0.267, "formation_energy_eV_per_atom": -0.893, "structure_is_from": "the Materials Project"}], "energy_above_that_mixture_meV_per_atom": 92}, "structure": {"cell": {"a": 4.651, "c": 4.373}, "sites": [["Ba", "1a", 0, 0, 0], ["Pt", "1d", "1/3", "2/3", 0.5], ["Ag", "1f", "2/3", "1/3", 0.5]], "relaxed_in": "r²SCAN", "before_relaxation": {"source": "a calculated one from the Alexandria database", "space_group": "P-6m2", "cell": {"a": 4.708, "c": 4.397}, "sites": [["Ba", "1a", 0, 0, 0], ["Pt", "1d", "1/3", "2/3", 0.5], ["Ag", "1f", "2/3", "1/3", 0.5]]}}, "notes_on_the_results": {"notes": ["No lower state came from starting with parallel spins."]}, "run_times": {"relaxation_and_ground_state": ["The learned potential PET-MAD, first guess at the structure, which DFT may not use (3 atoms): 12 s on 4 vCPUs (AMD EPYC).", "Our DFT code, r²SCAN single point, 4 runs (3 atoms): from 7 s (150 k-points, spin-polarised) to 12 s (8×8×8 k-mesh, light settings) on 4 vCPUs, summing to 40 s.", "Our DFT code, r²SCAN relaxation (3 atoms, 576 k-points, 5 steps): 24 s on 4 vCPUs (Intel Xeon).", "Our DFT code, r²SCAN relaxation (3 atoms, 2,940 k-points, 5 steps): 11 s on 16 vCPUs (AMD EPYC).", "Our DFT code, r²SCAN single point with band energies (3 atoms, 9×9×9 k-mesh, bands at 210 k-points): 22 s on 4 vCPUs (Intel Xeon).", "Our DFT code, r²SCAN single point with density of states (3 atoms, 1,911 k-points): 37 s on 4 vCPUs (Intel Xeon).", "Our DFT code, r²SCAN+SOC single point with density of states (3 atoms, 1,911 k-points): 13 s on 16 vCPUs (AMD EPYC).", "Together these used 15 vCPU-minutes."]}}